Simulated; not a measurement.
{"formula": "BaPbHgCl6", "space_group": "P-31c", "property": "Bader charges", "method": {"name": "r²SCAN+rVV10, with Bader's analysis of the density", "program": "our DFT code", "known_error": "In our tests on over 100 crystals, our DFT code's and VASP's mean charges of an element differed by 0.01 e in the median, and by about 0.3 e at most, in perchlorates, where our DFT code's match a calculation with all the electrons."}, "notes": ["A Bader charge is not an oxidation state: in a salt it's usually smaller, and in an alloy it also counts how the atoms share the space.", "Our own script averages the atoms' charges, and gives any maximum of the density on a bond between two like atoms of a non-metal or metalloid to those atoms.", "The values leave out spin–orbit coupling.", "The remaining notes are on the crystal's structure and ground state.", "Without spin–orbit coupling, the gap in r²SCAN+rVV10 of a halide of Tl or Pb is typically about 10% too narrow."], "structure": {"cell": {"a": 7.151, "c": 12.949}, "sites": [["Ba", "2b", 0, 0, 0], ["Pb", "2c", "1/3", "2/3", 0.25], ["Hg", "2d", "2/3", "1/3", 0.25], ["Cl", "12i", 0.0218, 0.3693, 0.6297]], "relaxed_in": "r²SCAN+rVV10", "starting_structure": "a calculated one from the Alexandria database"}, "values": {"mean_charges_e": {"Ba": 1.64, "Pb": 1.34, "Hg": 0.98, "Cl": -0.66}, "mean_basin_volumes_Å3": {"Ba": 28.4, "Pb": 24.2, "Hg": 19.6, "Cl": 34.7}}, "ground_state": {"method": "r²SCAN+rVV10", "program": "our DFT code", "energy_above_hull_meV_per_atom": 91, "magnetic_order": "none"}, "notes_on_the_results": {"notes": ["The basins leave out 2% of the cell, where the density is under 0.001 electrons per bohr³."]}, "run_times": {"this_property": ["Our DFT code, r²SCAN+rVV10 single point with Bader charges (18 atoms, 75 k-points): 18 s on 16 vCPUs (Intel Xeon)."]}}